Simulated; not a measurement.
{"step": "CNH2* → CNH* + H*", "face": "CoAl(110)", "about": "Part of a network of reactions for the thermal atomic layer deposition of CoAl on itself. The slab was cut from the crystal at rev-vdW-DF2's lattice (a = 2.839 Å), and is 6.2 Å thick, with its lowest 50% of atoms held and Al and Co outermost. It's the face that NiAl and RhAl have lowest in rev-vdW-DF2, and its surface energy is 5% above that of CoAl's own lowest, (210), at the middle of the film's range of chemical potentials. In rev-vdW-DF2's tests of this slab with Cl, CO and an adatom, a finer k-mesh than the energies' moved an energy of adsorption by up to 0.02 eV (0.8%), a wider cell (where the site was the same) by 0.006 eV (0.3%), and more held layers by 0.04 eV (1.9%), where the percentages are of those energies' mean size. The clean slab has no moment in rev-vdW-DF2, but r²SCAN+rVV10 has a magnetic state that is 41 meV an atom lower, which isn't used.", "method": "Plane-wave PAW DFT in our DFT code. rev-vdW-DF2 made the structures and vibrations, from starts that learned potentials proposed, and r²SCAN+rVV10, optB88-vdW and RPBE are single points on those structures. optB88-vdW is close kin to rev-vdW-DF2, so their agreement shows little, and RPBE has no dispersion, so it binds large fragments too weakly. A star marks what is adsorbed. Each fragment is alone in its cell on a clean face, where a film that grows is crowded and rough. Energies are electronic, with no zero-point energy unless they say so. The slab is Al32Co32, with its lowest 32 atoms held, in a cell of 0.91 nm² by 22.5 Å, with a dipole correction. Its k-mesh is 2×2 shifted for structures and 3×3 shifted for energies, which are extrapolated from a Gaussian smearing of 0.2 eV. Each energy had a search for lower electronic states. rev-vdW-DF2's also tested for a magnet, and the other methods have spin only where it found one. Wavenumbers are with the slab held still, so by the reduced mass the stretch of a bond to one of its atoms is too low, by up to about half where that atom is much the lighter. Reactants and products are each at their lowest found, and apart, from runs that aren't among those timed here. Atoms count as bonded within 1.22 times the sum of their covalent radii plus 0.1 Å, and hollows of different stacking aren't told apart.", "search": "The learned potential PET-MAD began 18 scans and 40 guesses with the bonds half made, and refined the lowest, which it also tried at 24 other places. Another learned potential climbed from 32 copies of the lowest tops. DFT tried 1 of the lowest paths, and a lower one may exist. Moves between sites and conformers are taken to be faster than the step. One calculator jumped between all these structures, which is the likely cause of any warning on its trajectory's energy.", "known_errors": ["Against 15 barriers of small molecules on Ru, Rh, Ir and NiAl, derived from measurements (three are those of functionals that match molecular beams, one of them RPBE), the mean absolute error was 0.41 eV (46% of the mean size) in rev-vdW-DF2, 0.50 (55%) in r²SCAN+rVV10, 0.35 (39%) in optB88-vdW and 0.16 (18%) in RPBE. On average rev-vdW-DF2 put the 7 from the gas 0.56 eV (77%) too low, the 5 splittings on the surface 0.29 eV (31%) too low and the 3 recombinations 0.28 eV (22%) too high. In rev-vdW-DF2, 29 differences between them of over 0.2 eV (0.87 on average) were 58% off, and 86% had the right sign. So rev-vdW-DF2 missed our pass mark (0.2 eV and 25%, with differences under 50% off and 85% right in sign). RPBE met it. Trends between faces are barely tested. No measured case had a halogen, a precursor or a large ligand, or was on Mo or a silicide.", "A random 162 steps were searched again on PET-MAD alone, about three times as hard and from another seed. In rev-vdW-DF2 its top was over 0.1 eV lower (about 14% of a typical barrier) in 24, and that much higher in 11. Only 10 of the lower ones were converged saddles that lead to the products, and those were at most 0.5 eV lower.", "As a test of the program alone, VASP made r²SCAN+rVV10 single points on the same structures for 1099 steps of smaller fragments without spin. Its barriers differed from our DFT code's by a mean 0.004 eV (0.6% of their mean size), and by at most 0.03."], "outcome": "The top is a saddle that was converged on DFT's forces, with a negative curvature along its mode. DFT relaxations from its two sides gave the structures before and after it. Those could stop at 0.05 eV/Å, so either may be a shelf and no true minimum.", "top_above_the_reactants_eV": {"rev-vdW-DF2": 1.42, "r²SCAN+rVV10": 1.4, "optB88-vdW": 1.47, "RPBE": 1.55, "range": "0.15 eV, 10% of their mean size (0.07 eV without RPBE)"}, "reaction_energy_eV": {"rev-vdW-DF2": 0.01, "r²SCAN+rVV10": -0.11, "optB88-vdW": 0.04, "RPBE": 0.15, "range": "0.26 eV, of values near zero (0.15 eV without RPBE)", "signs": "differ"}, "rates": {"about": "By transition-state theory, at kT/h over the highest in free energy of the top and the two sides, with no tunnelling, diffusion or count of equivalent paths. Where two fragments meet, a constant is per site, and is to be multiplied by both coverages. The adsorbate's atoms vibrate harmonically on a rigid slab, with imaginary modes and those under 50 cm⁻¹ raised to that, which understates the entropy of what is loosely bound.", "°C": [200, 300, 400], "forward": {"rev-vdW-DF2_zero_point_change_to_the_top_eV": -0.2, "rev-vdW-DF2_prefactor_over_the_top_at_300_°C_per_s": "6.4e+12", "log10_rate_constant_per_s": {"rev-vdW-DF2": [-0.2, 2.1, 3.7], "r²SCAN+rVV10": [0.0, 2.3, 3.9], "optB88-vdW": [-0.8, 1.7, 3.4], "RPBE": [-1.6, 0.9, 2.7], "range": [1.6, 1.4, 1.2], "range_without_RPBE": [0.8, 0.6, 0.5]}}, "backward": {"rev-vdW-DF2_zero_point_change_to_the_top_eV": -0.01, "rev-vdW-DF2_prefactor_over_the_top_at_300_°C_per_s": "4.3e+12", "log10_rate_constant_per_s": {"rev-vdW-DF2": [-2.2, 0.4, 2.2], "r²SCAN+rVV10": [-3.3, -0.5, 1.5], "optB88-vdW": [-2.5, 0.2, 2.0], "RPBE": [-2.1, 0.5, 2.3], "range": [1.2, 1.0, 0.8], "range_without_RPBE": [1.1, 0.9, 0.7]}}}, "in_rev-vdW-DF2": {"apart": {"CNH2*": "C to 2 Al and 2 Co", "CNH*": "C to 2 Al and 2 Co; N to 1 Co", "H*": "H to 2 Co"}, "along_the_path": {"before": {"eV_against_the_top_on_the_structures_mesh": -1.46, "parting_N2–H4_Å": 1.02, "bonded": "C to 2 Al and 2 Co"}, "top": {"eV_against_the_top_on_the_structures_mesh": 0.0, "parting_N2–H4_Å": 1.4, "bonded": "C to 2 Al and 2 Co; N to 1 Co; H to 1 Co"}, "after": {"eV_against_the_top_on_the_structures_mesh": -1.13, "parting_N2–H4_Å": 2.62, "bonded": "C to 2 Al and 2 Co; N to 1 Co; H to 1 Al and 2 Co"}}, "at_the_top": {"bonds_to_the_slab_Å": {"C1–Co(s)": [1.74, 2.02], "C1–Al(s)": [2.46, 2.5], "N2–Co(s)": [2.21], "H4–Co(s)": [1.63]}, "own_bonds_Å": {"C1–N2": 1.31, "N2–H3": 1.03}, "bader_charge_e": -0.76, "bader_charges_e": {"C1": -0.14, "N2": -1.09, "H3": 0.4, "H4": 0.07}, "work_function_eV": {"clean": 5.0, "with_it": 4.55}, "d_band_centre_of_the_bonded_atoms_when_clean_eV": -0.72, "largest_move_of_a_slab_atom_Å": 0.16, "wavenumbers_cm-1": "1204i 139 212 271 354 472 520 703 1067 1425 1524 3290", "structure_Å": "C1 0.00 0.00 1.20; N2 -0.61 -0.76 2.07; H3 -0.04 -1.36 2.68; H4 -1.56 -1.56 1.42; Al(s) -1.79 1.12 -0.06; Al(s) 1.68 -1.33 -0.08; Co(s) -0.90 -1.30 -0.05; Co(s) 0.69 0.94 -0.10"}}, "run_times": ["a search for a fragment's poses with the learned potential PET-MAD (68 atoms): 161 s on 16 vCPUs (AMD EPYC).", "a search for a step's saddles with the learned potential PET-MAD (68 atoms): 961 s on 16 vCPUs (AMD EPYC).", "rev-vdW-DF2 search for a saddle and its ends in our DFT code, with the learned potential PET-MAD choosing the steps (68 atoms): 348 s on 16 vCPUs (AMD EPYC).", "rev-vdW-DF2 relaxation of a slab in our DFT code (64 atoms): 17 s on 16 vCPUs (AMD EPYC).", "rev-vdW-DF2 single point on a slab in our DFT code, with a search for lower electronic states, 3 runs (64 to 68 atoms): 11 to 398 s each on 16 vCPUs (AMD EPYC).", "r²SCAN+rVV10 single point on a slab in our DFT code, with a search for lower electronic states, 2 runs (64 to 68 atoms): 62 to 146 s each on 16 vCPUs (AMD EPYC).", "optB88-vdW single point on a slab in our DFT code, with a search for lower electronic states, 2 runs (64 to 68 atoms): 23 to 39 s each on 16 vCPUs (AMD EPYC).", "RPBE single point on a slab in our DFT code, with a search for lower electronic states, 2 runs (64 to 68 atoms): 15 to 28 s each on 16 vCPUs (AMD EPYC).", "searches for saddles and their ends with a learned potential, and not DFT (68 atoms): 17 s on one shared H100.", "rev-vdW-DF2 force constants of an adsorbate by finite differences in our DFT code (68 atoms): 267 s on 16 vCPUs (AMD EPYC)."]}